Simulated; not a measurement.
{"formula": "SrHCl", "space_group": "P4/nmm", "property": "Seebeck coefficient against doping and temperature", "of": {"carriers": "holes"}, "method": {"name": "Boltzmann equation at a constant relaxation time, on HSE06's bands with spin–orbit coupling, as our own script fitted them to its levels and r²SCAN's", "program": "The DFT code and BoltzTraP2 26.3.1", "known_error": "In our only tests with gaps over 1 eV in r²SCAN, on three oxides and TiCoSb, whose gaps reach 2.2 eV, it fell short of all 14 measured coefficients, typically by a third."}, "notes": ["BoltzTraP2 interpolated the bands from 84 k-points that symmetry leaves distinct, and misses further points near the edges by about 1 meV.", "Each mass is that of one parabolic band with as many holes and the same conductivity or Seebeck coefficient.", "The values without an axis are for grains of all orientations side by side.", "While one sign of carrier conducts, the coefficient depends on how the relaxation time changes with energy, and not on its length. The second set of values has scattering in proportion to the density of states, which in doped crystals missed measurements by more, nearly always falling short, and sometimes had the wrong sign.", "Doping only moves the Fermi level in the static crystal's bands, which is crude at 10²¹ per cm³. Phonon drag and polarons are left out, and whether the crystal can be so doped or so heated isn't calculated.", "The remaining notes are on the crystal's structure and ground state.", "The gap in r²SCAN is typically 20 to 30% too narrow, by our tests."], "caution": "Some of these results are doubtful; see the notes after them.", "structure": {"origin_choice": 2, "cell": {"a": 4.103, "c": 6.979}, "sites": [["Sr", "2c", 0.25, 0.25, 0.202], ["H", "2a", 0.75, 0.25, 0], ["Cl", "2c", 0.25, 0.25, 0.6489]], "relaxed_in": "r²SCAN", "starting_structure": "a measured one from the Crystallography Open Database"}, "values": {"net_doping_per_cm3": [1e+18, 1e+19, 1e+20, 1e+21], "seebeck_coefficient_microvolt_per_K": {"300 K": [776, 578, 379, 175], "600 K": [816, 618, 419, 217], "900 K": [840, 641, 442, 241]}, "seebeck_coefficient_with_scattering_by_density_of_states_microvolt_per_K": {"300 K": [793, 595, 396, 192], "600 K": [826, 628, 429, 224], "900 K": [839, 641, 442, 238]}, "seebeck_coefficient_by_axis_microvolt_per_K": {"a": {"300 K": [785, 586, 387, 181], "600 K": [821, 622, 423, 220], "900 K": [840, 641, 442, 240]}, "c": {"300 K": [718, 520, 321, 121], "600 K": [770, 572, 374, 177], "900 K": [841, 643, 445, 257]}}, "conductivity_over_relaxation_time_1e18_per_ohm_m_s": {"300 K": [0.0037, 0.037, 0.37, 4.0], "600 K": [0.0042, 0.042, 0.42, 4.3], "900 K": [0.0043, 0.043, 0.43, 4.3]}, "conductivity_over_relaxation_time_by_axis_1e18_per_ohm_m_s": {"a": {"300 K": [0.0048, 0.048, 0.49, 5.4], "600 K": [0.0057, 0.057, 0.58, 6.0], "900 K": [0.006, 0.06, 0.6, 6.1]}, "c": {"300 K": [0.0014, 0.014, 0.13, 1.1], "600 K": [0.001, 0.01, 0.099, 0.9], "900 K": [0.00091, 0.0091, 0.091, 0.87]}}, "fermi_level_below_the_valence_band_top_eV": {"300 K": [-0.18, -0.12, -0.06, 0.02], "600 K": [-0.39, -0.27, -0.15, -0.01], "900 K": [-0.61, -0.43, -0.25, -0.05]}, "conductivity_mass_in_electron_masses": {"300 K": [7.7, 7.7, 7.6, 7.1], "600 K": [6.8, 6.8, 6.7, 6.5], "900 K": [6.6, 6.6, 6.6, 6.5]}, "seebeck_mass_in_electron_masses": {"300 K": [9.0, 8.9, 8.8, 7.7], "600 K": [6.1, 6.1, 6.1, 5.5], "900 K": [4.9, 4.9, 4.8, 4.5]}, "highest_power_factor_over_relaxation_time_1e10_W_per_m_K2_s": {"300 K": 12, "600 K": 20, "900 K": 25}, "doping_at_that_power_factor_per_cm3": {"300 K": 1e+21, "600 K": 1e+21, "900 K": 1e+21}, "seebeck_coefficient_at_that_power_factor_microvolt_per_K": {"300 K": 175, "600 K": 217, "900 K": 241}, "gap_of_these_bands_eV": 5.08}, "ground_state": {"method": "r²SCAN", "program": "dft", "energy_above_hull_meV_per_atom": 0, "magnetic_order": "none"}, "notes_on_the_results": {"notes": ["The holes are so heavy that they may hop rather than move in bands, which the calculation assumes.", "The bands are r²SCAN's, corrected by a fit to HSE06's own levels at 60 k-points. Near the edges the fit misses a point that is left out of it by about 1 meV, on average.", "The bands have a gap of 5.08 eV, against a gap of 4.42 eV in r²SCAN with spin–orbit coupling.", "Within 0.3 eV of their top, the valence bands have maxima at Z (one valley). Valleys with a barrier of under 15 meV between them count as one.", "The highest power factor is sought among the dopings of 10¹⁷ to 10²¹ per cm³ that give the coefficient the carriers' own sign, and leave the Fermi level within 0.5 eV of the gap. At 300, 600 and 900 K it is still rising at one of those limits."]}, "run_times": {"this_property": ["r²SCAN+SOC single point with band energies (6 atoms, 72 k-points, bands at 50 k-points): 6 s on 16 vCPUs (Intel Xeon).", "r²SCAN+SOC single point with band energies, 3 runs (6 atoms, 72 k-points): from 12 s (bands at 12 k-points) to 23 s (bands at 45 k-points) on 4 vCPUs (Intel Xeon), summing to 50 s.", "Gaussian-process model of a hybrid's correction to the bands, 3 runs: 1 to 2 s each on 4 vCPUs (AMD EPYC), summing to 4 s.", "HSE06+SOC single point with band energies, 2 runs (6 atoms, 75 k-points, light settings): 74 s (bands at 20 k-points) and 1.9 min (bands at 28 k-points) on 16 vCPUs (Intel Xeon).", "BoltzTraP2, band interpolation and Boltzmann transport (6 atoms, 4 bands, 84 irreducible k-points): 5 s on 4 vCPUs (AMD EPYC).", "BoltzTraP2, band interpolation and search for valleys (6 atoms, 4 bands, 84 irreducible k-points): 3 s on 4 vCPUs (AMD EPYC).", "Together these used 55 vCPU-minutes."]}}